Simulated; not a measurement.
{"series": "exchange with a surface group, as the face changes (reaction: Al(CH₃)₃(g) + H* → Al(CH₃)₂* + CH₄(g); crystal: 4H-SiC; cover of the other sites: H)", "what_changes": "the face", "about": "These values are gathered from the members' own records, and the series may have further members that aren't given here. A pair of members is compared in the methods that have both. The methods disagree on it if two put it in opposite orders, each by more than any stated margin, and it's otherwise too close to tell if one is within that margin. Signs are counted likewise. A percentage is null where the mean size is within the margin. Agreement between methods doesn't show that they're right.", "quantities": [{"quantity": "the barrier from the lowest earlier minimum on the surface to the saddle, in eV", "methods_and_checks": ["Plane-wave PAW DFT on slabs in VASP 6.6.1, with no zero-point terms. A learned potential proposed the structures, r²SCAN+rVV10 converged them, and any other method is a single point on those. This sort of step hasn't been checked against measurements. Where 17 of our saddles' energies from the gas were set against experiments, mostly for small molecules on silicon and metals, r²SCAN+rVV10 was off by 0.38 eV on average (70% of their mean size), and too low in 16. On the same structures the error was 0.30 eV (55%) in rev-vdW-DF2, 0.28 eV (51%) in RPBE. These checks, and any counts of repeated searches, are from calculations in our DFT code, another code. On our DFT code's structures for 81 cases, VASP's barriers and energies differed from that code's by a mean 0.016 eV in r²SCAN+rVV10 (1.4% of their mean size), by 0.009 eV or less in HSE06-D3(BJ) and RPBE (under 1%), and by 0.031 eV in rev-vdW-DF2 (3%). In the 38 quickest of 64 cases that were repeated whole, r²SCAN+rVV10's values differed by a median 0.013 eV (1%). But three of those searches ended with another path or site, and had values up to fourfold, or 1.5 eV, apart. RPBE has no dispersion term, so can put a state that dispersion binds, as it does a large adsorbed molecule, far too high. The methods' agreement is therefore also counted without it. A value “on a cluster” is a hybrid's on the slab, corrected to the named method on a cluster that is cut from it, and so isn't independent of that hybrid's."], "members": [{"member": "(000-1), at a surface C atom", "r²SCAN+rVV10": 1.32, "CCSD(T) on a cluster": 1.53, "HSE06-D3(BJ)": 1.36, "rev-vdW-DF2": 1.34, "RPBE": 1.78, "ωB97M-V on a cluster": 1.56}, {"member": "(11-20), at a surface Si atom", "r²SCAN+rVV10": 1.63, "CCSD(T) on a cluster": 1.91, "HSE06-D3(BJ)": 1.66, "rev-vdW-DF2": 1.57, "RPBE": 1.74, "ωB97M-V on a cluster": 1.95}], "agreement": {"margin": 0.03, "all methods but CCSD(T) on a cluster and RPBE and ωB97M-V on a cluster": {"on_each_member's_sign": {"agree": 2, "disagree": 0}, "on_each_pair's_order": {"agree": 1, "disagree": 0}}, "all methods": {"on_each_member's_sign": {"agree": 2, "disagree": 0}, "on_each_pair's_order": {"agree": 0, "disagree": 1}}, "HSE06-D3(BJ) against r²SCAN+rVV10": {"on_each_member's_sign": {"agree": 2, "disagree": 0}, "on_each_pair's_order": {"agree": 1, "disagree": 0}, "mean_difference": 0.035, "mean_absolute_difference_as_percent_of_the_mean_size": 2.4, "mean_absolute_difference_in_changes_between_members_as_percent_of_their_mean_size": 3.2}, "rev-vdW-DF2 against r²SCAN+rVV10": {"on_each_member's_sign": {"agree": 2, "disagree": 0}, "on_each_pair's_order": {"agree": 1, "disagree": 0}, "mean_difference": -0.02, "mean_absolute_difference_as_percent_of_the_mean_size": 2.7, "mean_absolute_difference_in_changes_between_members_as_percent_of_their_mean_size": 25.8}, "CCSD(T) on a cluster against r²SCAN+rVV10": {"on_each_member's_sign": {"agree": 2, "disagree": 0}, "on_each_pair's_order": {"agree": 1, "disagree": 0}, "mean_difference": 0.245, "mean_absolute_difference_as_percent_of_the_mean_size": 16.6, "mean_absolute_difference_in_changes_between_members_as_percent_of_their_mean_size": 22.6}, "RPBE against r²SCAN+rVV10": {"on_each_member's_sign": {"agree": 2, "disagree": 0}, "on_each_pair's_order": {"agree": 0, "disagree": 1}, "mean_difference": 0.285, "mean_absolute_difference_as_percent_of_the_mean_size": 19.3, "mean_absolute_difference_in_changes_between_members_as_percent_of_their_mean_size": 112.9}, "ωB97M-V on a cluster against r²SCAN+rVV10": {"on_each_member's_sign": {"agree": 2, "disagree": 0}, "on_each_pair's_order": {"agree": 1, "disagree": 0}, "mean_difference": 0.28, "mean_absolute_difference_as_percent_of_the_mean_size": 19.0, "mean_absolute_difference_in_changes_between_members_as_percent_of_their_mean_size": 25.8}}}, {"quantity": "the largest rise on the whole way from the reactants to the products, any desorption included, in eV", "methods_and_checks": ["Plane-wave PAW DFT on slabs in VASP 6.6.1, with no zero-point terms. A learned potential proposed the structures, r²SCAN+rVV10 converged them, and any other method is a single point on those. This sort of step hasn't been checked against measurements. Where 17 of our saddles' energies from the gas were set against experiments, mostly for small molecules on silicon and metals, r²SCAN+rVV10 was off by 0.38 eV on average (70% of their mean size), and too low in 16. On the same structures the error was 0.30 eV (55%) in rev-vdW-DF2, 0.28 eV (51%) in RPBE. These checks, and any counts of repeated searches, are from calculations in our DFT code, another code. On our DFT code's structures for 81 cases, VASP's barriers and energies differed from that code's by a mean 0.016 eV in r²SCAN+rVV10 (1.4% of their mean size), by 0.009 eV or less in HSE06-D3(BJ) and RPBE (under 1%), and by 0.031 eV in rev-vdW-DF2 (3%). In the 38 quickest of 64 cases that were repeated whole, r²SCAN+rVV10's values differed by a median 0.013 eV (1%). But three of those searches ended with another path or site, and had values up to fourfold, or 1.5 eV, apart. RPBE has no dispersion term, so can put a state that dispersion binds, as it does a large adsorbed molecule, far too high. The methods' agreement is therefore also counted without it. A value “on a cluster” is a hybrid's on the slab, corrected to the named method on a cluster that is cut from it, and so isn't independent of that hybrid's."], "members": [{"member": "(000-1), at a surface C atom", "r²SCAN+rVV10": 1.32, "CCSD(T) on a cluster": 1.53, "HSE06-D3(BJ)": 1.36, "rev-vdW-DF2": 1.34, "RPBE": 2.02, "ωB97M-V on a cluster": 1.56}, {"member": "(11-20), at a surface Si atom", "r²SCAN+rVV10": 1.63, "CCSD(T) on a cluster": 1.91, "HSE06-D3(BJ)": 1.66, "rev-vdW-DF2": 1.57, "RPBE": 1.93, "ωB97M-V on a cluster": 1.95}], "agreement": {"margin": 0.03, "all methods but CCSD(T) on a cluster and RPBE and ωB97M-V on a cluster": {"on_each_member's_sign": {"agree": 2, "disagree": 0}, "on_each_pair's_order": {"agree": 1, "disagree": 0}}, "all methods": {"on_each_member's_sign": {"agree": 2, "disagree": 0}, "on_each_pair's_order": {"agree": 0, "disagree": 1}}, "HSE06-D3(BJ) against r²SCAN+rVV10": {"on_each_member's_sign": {"agree": 2, "disagree": 0}, "on_each_pair's_order": {"agree": 1, "disagree": 0}, "mean_difference": 0.035, "mean_absolute_difference_as_percent_of_the_mean_size": 2.4, "mean_absolute_difference_in_changes_between_members_as_percent_of_their_mean_size": 3.2}, "rev-vdW-DF2 against r²SCAN+rVV10": {"on_each_member's_sign": {"agree": 2, "disagree": 0}, "on_each_pair's_order": {"agree": 1, "disagree": 0}, "mean_difference": -0.02, "mean_absolute_difference_as_percent_of_the_mean_size": 2.7, "mean_absolute_difference_in_changes_between_members_as_percent_of_their_mean_size": 25.8}, "CCSD(T) on a cluster against r²SCAN+rVV10": {"on_each_member's_sign": {"agree": 2, "disagree": 0}, "on_each_pair's_order": {"agree": 1, "disagree": 0}, "mean_difference": 0.245, "mean_absolute_difference_as_percent_of_the_mean_size": 16.6, "mean_absolute_difference_in_changes_between_members_as_percent_of_their_mean_size": 22.6}, "RPBE against r²SCAN+rVV10": {"on_each_member's_sign": {"agree": 2, "disagree": 0}, "on_each_pair's_order": {"agree": 0, "disagree": 1}, "mean_difference": 0.5, "mean_absolute_difference_as_percent_of_the_mean_size": 33.9, "mean_absolute_difference_in_changes_between_members_as_percent_of_their_mean_size": 129.0}, "ωB97M-V on a cluster against r²SCAN+rVV10": {"on_each_member's_sign": {"agree": 2, "disagree": 0}, "on_each_pair's_order": {"agree": 1, "disagree": 0}, "mean_difference": 0.28, "mean_absolute_difference_as_percent_of_the_mean_size": 19.0, "mean_absolute_difference_in_changes_between_members_as_percent_of_their_mean_size": 25.8}}}, {"quantity": "the saddle's energy from the gas, in eV", "methods_and_checks": ["Plane-wave PAW DFT on slabs in VASP 6.6.1, with no zero-point terms. A learned potential proposed the structures, r²SCAN+rVV10 converged them, and any other method is a single point on those. This sort of step hasn't been checked against measurements. Where 17 of our saddles' energies from the gas were set against experiments, mostly for small molecules on silicon and metals, r²SCAN+rVV10 was off by 0.38 eV on average (70% of their mean size), and too low in 16. On the same structures the error was 0.30 eV (55%) in rev-vdW-DF2, 0.28 eV (51%) in RPBE. These checks, and any counts of repeated searches, are from calculations in our DFT code, another code. On our DFT code's structures for 81 cases, VASP's barriers and energies differed from that code's by a mean 0.016 eV in r²SCAN+rVV10 (1.4% of their mean size), by 0.009 eV or less in HSE06-D3(BJ) and RPBE (under 1%), and by 0.031 eV in rev-vdW-DF2 (3%). In the 38 quickest of 64 cases that were repeated whole, r²SCAN+rVV10's values differed by a median 0.013 eV (1%). But three of those searches ended with another path or site, and had values up to fourfold, or 1.5 eV, apart. RPBE has no dispersion term, so can put a state that dispersion binds, as it does a large adsorbed molecule, far too high. The methods' agreement is therefore also counted without it. A value “on a cluster” is a hybrid's on the slab, corrected to the named method on a cluster that is cut from it, and so isn't independent of that hybrid's."], "members": [{"member": "(000-1), at a surface C atom", "r²SCAN+rVV10": 0.85, "CCSD(T) on a cluster": 0.99, "HSE06-D3(BJ)": 0.77, "rev-vdW-DF2": 0.88, "RPBE": 2.02, "ωB97M-V on a cluster": 1.01}, {"member": "(11-20), at a surface Si atom", "r²SCAN+rVV10": 0.97, "CCSD(T) on a cluster": 1.19, "HSE06-D3(BJ)": 0.89, "rev-vdW-DF2": 0.94, "RPBE": 1.93, "ωB97M-V on a cluster": 1.23}], "agreement": {"margin": 0.03, "all methods but CCSD(T) on a cluster and RPBE and ωB97M-V on a cluster": {"on_each_member's_sign": {"agree": 2, "disagree": 0}, "on_each_pair's_order": {"agree": 1, "disagree": 0}}, "all methods": {"on_each_member's_sign": {"agree": 2, "disagree": 0}, "on_each_pair's_order": {"agree": 0, "disagree": 1}}, "HSE06-D3(BJ) against r²SCAN+rVV10": {"on_each_member's_sign": {"agree": 2, "disagree": 0}, "on_each_pair's_order": {"agree": 1, "disagree": 0}, "mean_difference": -0.08, "mean_absolute_difference_as_percent_of_the_mean_size": 8.8, "mean_absolute_difference_in_changes_between_members_as_percent_of_their_mean_size": 0.0}, "rev-vdW-DF2 against r²SCAN+rVV10": {"on_each_member's_sign": {"agree": 2, "disagree": 0}, "on_each_pair's_order": {"agree": 1, "disagree": 0}, "mean_difference": 0.0, "mean_absolute_difference_as_percent_of_the_mean_size": 3.3, "mean_absolute_difference_in_changes_between_members_as_percent_of_their_mean_size": 50.0}, "CCSD(T) on a cluster against r²SCAN+rVV10": {"on_each_member's_sign": {"agree": 2, "disagree": 0}, "on_each_pair's_order": {"agree": 1, "disagree": 0}, "mean_difference": 0.18, "mean_absolute_difference_as_percent_of_the_mean_size": 19.8, "mean_absolute_difference_in_changes_between_members_as_percent_of_their_mean_size": 66.7}, "RPBE against r²SCAN+rVV10": {"on_each_member's_sign": {"agree": 2, "disagree": 0}, "on_each_pair's_order": {"agree": 0, "disagree": 1}, "mean_difference": 1.06, "mean_absolute_difference_as_percent_of_the_mean_size": 117.0, "mean_absolute_difference_in_changes_between_members_as_percent_of_their_mean_size": 175.0}, "ωB97M-V on a cluster against r²SCAN+rVV10": {"on_each_member's_sign": {"agree": 2, "disagree": 0}, "on_each_pair's_order": {"agree": 1, "disagree": 0}, "mean_difference": 0.21, "mean_absolute_difference_as_percent_of_the_mean_size": 23.1, "mean_absolute_difference_in_changes_between_members_as_percent_of_their_mean_size": 83.3}}}, {"quantity": "the adsorption energy, in eV", "methods_and_checks": ["Plane-wave PAW DFT on slabs in VASP 6.6.1, with no zero-point terms. A learned potential proposed the structures, r²SCAN+rVV10 converged them, and any other method is a single point on those. This sort of step hasn't been checked against measurements. Where 17 of our saddles' energies from the gas were set against experiments, mostly for small molecules on silicon and metals, r²SCAN+rVV10 was off by 0.38 eV on average (70% of their mean size), and too low in 16. On the same structures the error was 0.30 eV (55%) in rev-vdW-DF2, 0.28 eV (51%) in RPBE. These checks, and any counts of repeated searches, are from calculations in our DFT code, another code. On our DFT code's structures for 81 cases, VASP's barriers and energies differed from that code's by a mean 0.016 eV in r²SCAN+rVV10 (1.4% of their mean size), by 0.009 eV or less in HSE06-D3(BJ) and RPBE (under 1%), and by 0.031 eV in rev-vdW-DF2 (3%). In the 38 quickest of 64 cases that were repeated whole, r²SCAN+rVV10's values differed by a median 0.013 eV (1%). But three of those searches ended with another path or site, and had values up to fourfold, or 1.5 eV, apart. RPBE has no dispersion term, so can put a state that dispersion binds, as it does a large adsorbed molecule, far too high. The methods' agreement is therefore also counted without it. A value “on a cluster” is a hybrid's on the slab, corrected to the named method on a cluster that is cut from it, and so isn't independent of that hybrid's."], "members": [{"member": "(000-1), at a surface C atom", "r²SCAN+rVV10": -0.46, "CCSD(T) on a cluster": -0.54, "HSE06-D3(BJ)": -0.59, "rev-vdW-DF2": -0.46, "RPBE": 0.24, "ωB97M-V on a cluster": -0.55}, {"member": "(11-20), at a surface Si atom", "r²SCAN+rVV10": -0.66, "CCSD(T) on a cluster": -0.72, "HSE06-D3(BJ)": -0.77, "rev-vdW-DF2": -0.63, "RPBE": 0.19, "ωB97M-V on a cluster": -0.73}], "agreement": {"margin": 0.03, "all methods but CCSD(T) on a cluster and RPBE and ωB97M-V on a cluster": {"on_each_member's_sign": {"agree": 2, "disagree": 0}, "on_each_pair's_order": {"agree": 1, "disagree": 0}}, "all methods": {"on_each_member's_sign": {"agree": 0, "disagree": 2}, "on_each_pair's_order": {"agree": 1, "disagree": 0}}, "HSE06-D3(BJ) against r²SCAN+rVV10": {"on_each_member's_sign": {"agree": 2, "disagree": 0}, "on_each_pair's_order": {"agree": 1, "disagree": 0}, "mean_difference": -0.12, "mean_absolute_difference_as_percent_of_the_mean_size": 21.4, "mean_absolute_difference_in_changes_between_members_as_percent_of_their_mean_size": 10.0}, "rev-vdW-DF2 against r²SCAN+rVV10": {"on_each_member's_sign": {"agree": 2, "disagree": 0}, "on_each_pair's_order": {"agree": 1, "disagree": 0}, "mean_difference": 0.015, "mean_absolute_difference_as_percent_of_the_mean_size": 2.7, "mean_absolute_difference_in_changes_between_members_as_percent_of_their_mean_size": 15.0}, "CCSD(T) on a cluster against r²SCAN+rVV10": {"on_each_member's_sign": {"agree": 2, "disagree": 0}, "on_each_pair's_order": {"agree": 1, "disagree": 0}, "mean_difference": -0.07, "mean_absolute_difference_as_percent_of_the_mean_size": 12.5, "mean_absolute_difference_in_changes_between_members_as_percent_of_their_mean_size": 10.0}, "RPBE against r²SCAN+rVV10": {"on_each_member's_sign": {"agree": 0, "disagree": 2}, "on_each_pair's_order": {"agree": 1, "disagree": 0}, "mean_difference": 0.775, "mean_absolute_difference_as_percent_of_the_mean_size": 138.4, "mean_absolute_difference_in_changes_between_members_as_percent_of_their_mean_size": 75.0}, "ωB97M-V on a cluster against r²SCAN+rVV10": {"on_each_member's_sign": {"agree": 2, "disagree": 0}, "on_each_pair's_order": {"agree": 1, "disagree": 0}, "mean_difference": -0.08, "mean_absolute_difference_as_percent_of_the_mean_size": 14.3, "mean_absolute_difference_in_changes_between_members_as_percent_of_their_mean_size": 10.0}}}, {"quantity": "the reaction energy, in eV", "methods_and_checks": ["Plane-wave PAW DFT on slabs in VASP 6.6.1, with no zero-point terms. A learned potential proposed the structures, r²SCAN+rVV10 converged them, and any other method is a single point on those. This sort of step hasn't been checked against measurements. Where 17 of our saddles' energies from the gas were set against experiments, mostly for small molecules on silicon and metals, r²SCAN+rVV10 was off by 0.38 eV on average (70% of their mean size), and too low in 16. On the same structures the error was 0.30 eV (55%) in rev-vdW-DF2, 0.28 eV (51%) in RPBE. These checks, and any counts of repeated searches, are from calculations in our DFT code, another code. On our DFT code's structures for 81 cases, VASP's barriers and energies differed from that code's by a mean 0.016 eV in r²SCAN+rVV10 (1.4% of their mean size), by 0.009 eV or less in HSE06-D3(BJ) and RPBE (under 1%), and by 0.031 eV in rev-vdW-DF2 (3%). In the 38 quickest of 64 cases that were repeated whole, r²SCAN+rVV10's values differed by a median 0.013 eV (1%). But three of those searches ended with another path or site, and had values up to fourfold, or 1.5 eV, apart. RPBE has no dispersion term, so can put a state that dispersion binds, as it does a large adsorbed molecule, far too high. The methods' agreement is therefore also counted without it. A value “on a cluster” is a hybrid's on the slab, corrected to the named method on a cluster that is cut from it, and so isn't independent of that hybrid's."], "members": [{"member": "(000-1), at a surface C atom", "r²SCAN+rVV10": -0.7, "CCSD(T) on a cluster": -0.84, "HSE06-D3(BJ)": -0.85, "rev-vdW-DF2": -0.68, "RPBE": -0.09, "ωB97M-V on a cluster": -0.8}, {"member": "(11-20), at a surface Si atom", "r²SCAN+rVV10": -0.18, "CCSD(T) on a cluster": -0.28, "HSE06-D3(BJ)": -0.38, "rev-vdW-DF2": -0.25, "RPBE": 0.25, "ωB97M-V on a cluster": -0.2}], "agreement": {"margin": 0.03, "all methods but CCSD(T) on a cluster and RPBE and ωB97M-V on a cluster": {"on_each_member's_sign": {"agree": 2, "disagree": 0}, "on_each_pair's_order": {"agree": 1, "disagree": 0}}, "all methods": {"on_each_member's_sign": {"agree": 1, "disagree": 1}, "on_each_pair's_order": {"agree": 1, "disagree": 0}}, "HSE06-D3(BJ) against r²SCAN+rVV10": {"on_each_member's_sign": {"agree": 2, "disagree": 0}, "on_each_pair's_order": {"agree": 1, "disagree": 0}, "mean_difference": -0.175, "mean_absolute_difference_as_percent_of_the_mean_size": 39.8, "mean_absolute_difference_in_changes_between_members_as_percent_of_their_mean_size": 9.6}, "rev-vdW-DF2 against r²SCAN+rVV10": {"on_each_member's_sign": {"agree": 2, "disagree": 0}, "on_each_pair's_order": {"agree": 1, "disagree": 0}, "mean_difference": -0.025, "mean_absolute_difference_as_percent_of_the_mean_size": 10.2, "mean_absolute_difference_in_changes_between_members_as_percent_of_their_mean_size": 17.3}, "CCSD(T) on a cluster against r²SCAN+rVV10": {"on_each_member's_sign": {"agree": 2, "disagree": 0}, "on_each_pair's_order": {"agree": 1, "disagree": 0}, "mean_difference": -0.12, "mean_absolute_difference_as_percent_of_the_mean_size": 27.3, "mean_absolute_difference_in_changes_between_members_as_percent_of_their_mean_size": 7.7}, "RPBE against r²SCAN+rVV10": {"on_each_member's_sign": {"agree": 1, "disagree": 1}, "on_each_pair's_order": {"agree": 1, "disagree": 0}, "mean_difference": 0.52, "mean_absolute_difference_as_percent_of_the_mean_size": 118.2, "mean_absolute_difference_in_changes_between_members_as_percent_of_their_mean_size": 34.6}, "ωB97M-V on a cluster against r²SCAN+rVV10": {"on_each_member's_sign": {"agree": 2, "disagree": 0}, "on_each_pair's_order": {"agree": 1, "disagree": 0}, "mean_difference": -0.06, "mean_absolute_difference_as_percent_of_the_mean_size": 13.6, "mean_absolute_difference_in_changes_between_members_as_percent_of_their_mean_size": 15.4}}}]}